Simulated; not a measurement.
{"series": "Ions by the loss of Br from MBr, in the gas", "what_changes": "the central atom, M", "about": "These values are gathered from the members' own records, and the series may have further members that aren't given here. A pair of members is compared in the methods that have both. The methods disagree on it if two put it in opposite orders, each by more than any stated margin, and it's otherwise too close to tell if one is within that margin. Signs are counted likewise. A percentage is null where the mean size is within the margin. Agreement between methods doesn't show that they're right.", "quantities": [{"quantity": "the threshold at 0 K of dissociative attachment, with the electron on what is lost, in eV", "methods_and_checks": ["A threshold is the least energy that an electron has to bring for the parts at rest, with no barrier or resonance calculated, and a negative one means that the step gives out energy. Single points in PySCF, in a triple-zeta basis with diffuse functions (quadruple zeta for CCSD(T)), on ωB97X-D3(BJ) structures, with a shared spin–orbit shift and, unless the value is vertical, zero-point energy. A member may never have been made. Each ion has the lowest form that any start reached. Other isomers weren't searched for, and may lie lower. Thresholds of attachment aren't checked against measurements."], "members": [{"member": "e⁻ + LiBr → Li + Br⁻", "ωB97M-V": 0.94, "PBE0-D3(BJ)": 0.8, "r²SCAN-D4": 0.85, "B2GP-PLYP-D3(BJ)": 0.89, "CCSD(T)": 0.94}, {"member": "e⁻ + BeBr → Be + Br⁻", "ωB97M-V": -0.21, "PBE0-D3(BJ)": 0.16, "r²SCAN-D4": 0.29, "B2GP-PLYP-D3(BJ)": 0.01, "CCSD(T)": -0.2}, {"member": "e⁻ + MgBr → Mg + Br⁻", "ωB97M-V": -0.84, "PBE0-D3(BJ)": -0.53, "r²SCAN-D4": -0.36, "B2GP-PLYP-D3(BJ)": -0.57, "CCSD(T)": -0.67}, {"member": "e⁻ + CaBr → Ca + Br⁻", "ωB97M-V": 0.13, "PBE0-D3(BJ)": 0.43, "r²SCAN-D4": 0.66, "B2GP-PLYP-D3(BJ)": 0.32, "CCSD(T)": 0.21}, {"member": "e⁻ + SrBr → Sr + Br⁻", "ωB97M-V": 0.24, "PBE0-D3(BJ)": 0.51, "r²SCAN-D4": 0.7, "B2GP-PLYP-D3(BJ)": 0.5, "CCSD(T)": 0.29}, {"member": "e⁻ + BaBr → Ba + Br⁻", "ωB97M-V": 0.63, "PBE0-D3(BJ)": 0.92, "r²SCAN-D4": 1.13, "B2GP-PLYP-D3(BJ)": 0.93, "CCSD(T)": 0.66}, {"member": "e⁻ + ScBr → Sc + Br⁻", "note": "The methods disagree on the spin of ScBr: the singlet is lower in ωB97M-V, by up to 0.06 eV. The relaxed ScBr is taken as the triplet in every method.", "ωB97M-V": 0.46, "PBE0-D3(BJ)": 0.83, "r²SCAN-D4": 1.05, "B2GP-PLYP-D3(BJ)": 0.58, "CCSD(T)": 0.43}, {"member": "e⁻ + YBr → Y + Br⁻", "note": "One determinant may give only part of the spin–orbit lowering of the free Y, so thresholds that produce it may be too high.", "ωB97M-V": 1.21, "PBE0-D3(BJ)": 1.19, "r²SCAN-D4": 0.99, "B2GP-PLYP-D3(BJ)": 1.43, "CCSD(T)": 1.32}, {"member": "e⁻ + LaBr → La + Br⁻", "note": "The methods disagree on the spin of LaBr: the triplet is lower in r²SCAN-D4, by up to 0.03 eV. The relaxed LaBr is taken as the singlet in every method. The spin–orbit shift, which is only rough for a transition metal's ions, is 0.10 eV for this value. Its own record has more doubts.", "ωB97M-V": 1.14, "PBE0-D3(BJ)": 1.2, "r²SCAN-D4": 1.17, "B2GP-PLYP-D3(BJ)": 1.37, "CCSD(T)": 1.08}, {"member": "e⁻ + LuBr → Lu + Br⁻", "note": "The spin–orbit shift, which is only rough for a transition metal's ions, is 0.11 eV for this value. One determinant may give only part of the spin–orbit lowering of the free Lu, so thresholds that produce it may be too high.", "ωB97M-V": 1.62, "PBE0-D3(BJ)": 1.57, "r²SCAN-D4": 1.46, "B2GP-PLYP-D3(BJ)": 1.83, "CCSD(T)": 1.67}, {"member": "e⁻ + TiBr → Ti + Br⁻", "note": "The methods disagree on the spin of Ti: the quintet is lower in r²SCAN-D4, by up to 0.37 eV. The relaxed Ti is taken as the triplet in every method.", "ωB97M-V": 0.38, "PBE0-D3(BJ)": 0.82, "r²SCAN-D4": 1.21, "B2GP-PLYP-D3(BJ)": 0.42, "CCSD(T)": 0.31}, {"member": "e⁻ + ZrBr → Zr + Br⁻", "note": "The doublet of ZrBr lies too close to its quartet to be sure of its spin. One determinant may give only part of the spin–orbit lowering of the free Zr, so thresholds that produce it may be too high.", "ωB97M-V": 0.67, "PBE0-D3(BJ)": 1.12, "r²SCAN-D4": 1.14, "B2GP-PLYP-D3(BJ)": 0.79, "CCSD(T)": 0.56}, {"member": "e⁻ + HfBr → Hf + Br⁻", "note": "In the reference determinant of B2GP-PLYP-D3(BJ), HfBr is a mixture of spins (⟨S²⟩ is 0.94, against 0.75 for a pure doublet), which makes B2GP-PLYP-D3(BJ) less sure. One determinant may give only part of the spin–orbit lowering of the free Hf, so thresholds that produce it may be too high.", "ωB97M-V": 1.03, "PBE0-D3(BJ)": 1.08, "r²SCAN-D4": 1.09, "B2GP-PLYP-D3(BJ)": 1.17, "CCSD(T)": 1.12}, {"member": "e⁻ + VBr → V + Br⁻", "note": "The methods disagree on the spin of V: the sextet is lower in PBE0-D3(BJ) and r²SCAN-D4, by up to 0.53 eV. The relaxed V is taken as the quartet in every method.", "ωB97M-V": 0.36, "PBE0-D3(BJ)": 0.83, "r²SCAN-D4": 1.02, "B2GP-PLYP-D3(BJ)": 0.36, "CCSD(T)": 0.29}, {"member": "e⁻ + NbBr → Nb + Br⁻", "ωB97M-V": 0.6, "PBE0-D3(BJ)": 0.59, "r²SCAN-D4": 0.59, "B2GP-PLYP-D3(BJ)": 0.77, "CCSD(T)": 0.63}, {"member": "e⁻ + TaBr → Ta + Br⁻", "note": "The methods disagree on the spin of TaBr: the quintet is lower in PBE0-D3(BJ) and r²SCAN-D4, by up to 0.28 eV. The relaxed TaBr is taken as the triplet in every method. The methods disagree on the spin of TaBr: the singlet is lower in r²SCAN-D4, by up to 0.02 eV. The relaxed TaBr is taken as the triplet in every method. Its own record has more doubts.", "ωB97M-V": 0.25, "PBE0-D3(BJ)": 0.38, "r²SCAN-D4": 0.43, "B2GP-PLYP-D3(BJ)": 0.35, "CCSD(T)": 0.3}, {"member": "e⁻ + CrBr → Cr + Br⁻", "ωB97M-V": 0.04, "PBE0-D3(BJ)": -0.05, "r²SCAN-D4": -0.05, "B2GP-PLYP-D3(BJ)": 0.09, "CCSD(T)": 0.05}, {"member": "e⁻ + MoBr → Mo + Br⁻", "ωB97M-V": -0.02, "PBE0-D3(BJ)": -0.06, "r²SCAN-D4": -0.11, "B2GP-PLYP-D3(BJ)": 0.08, "CCSD(T)": -0.1}, {"member": "e⁻ + WBr → W + Br⁻", "note": "The quintet of W lies too close to its septet to be sure of its spin.", "ωB97M-V": 0.35, "PBE0-D3(BJ)": 0.32, "r²SCAN-D4": 0.31, "B2GP-PLYP-D3(BJ)": 0.52, "CCSD(T)": 0.27}, {"member": "e⁻ + MnBr → Mn + Br⁻", "ωB97M-V": -0.56, "PBE0-D3(BJ)": -0.07, "r²SCAN-D4": 0.2, "B2GP-PLYP-D3(BJ)": -0.38, "CCSD(T)": -0.39}, {"member": "e⁻ + ReBr → Re + Br⁻", "note": "The methods disagree on the spin of ReBr: the quintet is lower in ωB97M-V, by up to 0.07 eV. The relaxed ReBr is taken as the septet in every method.", "ωB97M-V": -0.91, "PBE0-D3(BJ)": -0.37, "r²SCAN-D4": -0.17, "B2GP-PLYP-D3(BJ)": -0.72, "CCSD(T)": -0.75}, {"member": "e⁻ + FeBr → Fe + Br⁻", "note": "The methods disagree on the spin of FeBr: the quartet is lower in ωB97M-V, by up to 0.17 eV. The relaxed FeBr is taken as the sextet in every method.", "ωB97M-V": -0.58, "PBE0-D3(BJ)": -0.16, "r²SCAN-D4": -0.01, "B2GP-PLYP-D3(BJ)": -0.43, "CCSD(T)": -0.43}, {"member": "e⁻ + RuBr → Ru + Br⁻", "note": "The spin–orbit shift, which is only rough for a transition metal's ions, is 0.17 eV for this value. One determinant may give only part of the spin–orbit lowering of the free Ru, so thresholds that produce it may be too high.", "ωB97M-V": 0.16, "PBE0-D3(BJ)": -0.02, "r²SCAN-D4": -0.02, "B2GP-PLYP-D3(BJ)": 0.0, "CCSD(T)": -0.08}, {"member": "e⁻ + OsBr → Os + Br⁻", "note": "The spin–orbit shift, which is only rough for a transition metal's ions, is 0.31 eV for this value.", "ωB97M-V": -0.34, "PBE0-D3(BJ)": -0.07, "r²SCAN-D4": 0.08, "B2GP-PLYP-D3(BJ)": -0.21, "CCSD(T)": -0.42}, {"member": "e⁻ + CoBr → Co + Br⁻", "note": "The double hybrid lies 0.68 eV outside the other functionals' range for this value. Either side may be wrong, as where one determinant describes a species badly. In the reference determinant of B2GP-PLYP-D3(BJ), CoBr is a mixture of spins (⟨S²⟩ is 2.90, against 2.00 for a pure triplet), which makes B2GP-PLYP-D3(BJ) less sure. Its own record has more doubts.", "ωB97M-V": 0.34, "PBE0-D3(BJ)": 0.13, "r²SCAN-D4": 0.14, "B2GP-PLYP-D3(BJ)": -0.56, "CCSD(T)": 0.24}, {"member": "e⁻ + RhBr → Rh + Br⁻", "note": "The doublet of Rh lies too close to its quartet to be sure of its spin. One determinant may give only part of the spin–orbit lowering of the free Rh, so thresholds that produce it may be too high.", "ωB97M-V": -0.03, "PBE0-D3(BJ)": -0.17, "r²SCAN-D4": -0.18, "B2GP-PLYP-D3(BJ)": -0.17, "CCSD(T)": -0.23}, {"member": "e⁻ + IrBr → Ir + Br⁻", "ωB97M-V": -0.18, "PBE0-D3(BJ)": -0.23, "r²SCAN-D4": -0.09, "B2GP-PLYP-D3(BJ)": -0.21, "CCSD(T)": -0.27}, {"member": "e⁻ + NiBr → Ni + Br⁻", "note": "In r²SCAN-D4, Ni slid away from the electronic state that it started in.", "ωB97M-V": 0.22, "PBE0-D3(BJ)": 0.05, "r²SCAN-D4": 0.01, "B2GP-PLYP-D3(BJ)": 0.15, "CCSD(T)": 0.12}, {"member": "e⁻ + PdBr → Pd + Br⁻", "ωB97M-V": -0.96, "PBE0-D3(BJ)": -0.72, "r²SCAN-D4": -0.52, "B2GP-PLYP-D3(BJ)": -0.9, "CCSD(T)": -0.85}, {"member": "e⁻ + PtBr → Pt + Br⁻", "note": "The singlet of Pt lies too close to its triplet to be sure of its spin.", "ωB97M-V": -0.34, "PBE0-D3(BJ)": -0.33, "r²SCAN-D4": -0.34, "B2GP-PLYP-D3(BJ)": -0.37, "CCSD(T)": -0.42}, {"member": "e⁻ + CuBr → Cu + Br⁻", "ωB97M-V": 0.03, "PBE0-D3(BJ)": -0.06, "r²SCAN-D4": 0.01, "B2GP-PLYP-D3(BJ)": -0.02, "CCSD(T)": 0.02}, {"member": "e⁻ + AgBr → Ag + Br⁻", "ωB97M-V": -0.37, "PBE0-D3(BJ)": -0.51, "r²SCAN-D4": -0.49, "B2GP-PLYP-D3(BJ)": -0.5, "CCSD(T)": -0.51}, {"member": "e⁻ + AuBr → Au + Br⁻", "ωB97M-V": -0.68, "PBE0-D3(BJ)": -0.66, "r²SCAN-D4": -0.58, "B2GP-PLYP-D3(BJ)": -0.68, "CCSD(T)": -0.69}, {"member": "e⁻ + ZnBr → Zn + Br⁻", "ωB97M-V": -1.68, "PBE0-D3(BJ)": -1.51, "r²SCAN-D4": -1.44, "B2GP-PLYP-D3(BJ)": -1.61, "CCSD(T)": -1.65}, {"member": "e⁻ + CdBr → Cd + Br⁻", "ωB97M-V": -1.74, "PBE0-D3(BJ)": -1.66, "r²SCAN-D4": -1.61, "B2GP-PLYP-D3(BJ)": -1.79, "CCSD(T)": -1.89}, {"member": "e⁻ + BBr → B + Br⁻", "ωB97M-V": 1.14, "PBE0-D3(BJ)": 1.15, "r²SCAN-D4": 1.12, "B2GP-PLYP-D3(BJ)": 1.03, "CCSD(T)": 1.06}, {"member": "e⁻ + AlBr → Al + Br⁻", "ωB97M-V": 1.3, "PBE0-D3(BJ)": 1.19, "r²SCAN-D4": 1.17, "B2GP-PLYP-D3(BJ)": 1.25, "CCSD(T)": 1.2}, {"member": "e⁻ + GaBr → Ga + Br⁻", "ωB97M-V": 0.85, "PBE0-D3(BJ)": 0.91, "r²SCAN-D4": 0.92, "B2GP-PLYP-D3(BJ)": 0.95, "CCSD(T)": 0.85}, {"member": "e⁻ + InBr → In + Br⁻", "ωB97M-V": 0.54, "PBE0-D3(BJ)": 0.6, "r²SCAN-D4": 0.61, "B2GP-PLYP-D3(BJ)": 0.68, "CCSD(T)": 0.56}, {"member": "e⁻ + CBr → C + Br⁻", "ωB97M-V": 0.08, "PBE0-D3(BJ)": 0.3, "r²SCAN-D4": 0.26, "B2GP-PLYP-D3(BJ)": 0.04, "CCSD(T)": 0.06}, {"member": "e⁻ + SiBr → Si + Br⁻", "ωB97M-V": 0.5, "PBE0-D3(BJ)": 0.54, "r²SCAN-D4": 0.52, "B2GP-PLYP-D3(BJ)": 0.47, "CCSD(T)": 0.41}, {"member": "e⁻ + GeBr → Ge + Br⁻", "note": "One determinant may give only part of the spin–orbit lowering of the free Ge, so thresholds that produce it may be too high.", "ωB97M-V": 0.2, "PBE0-D3(BJ)": 0.31, "r²SCAN-D4": 0.33, "B2GP-PLYP-D3(BJ)": 0.28, "CCSD(T)": 0.15}, {"member": "e⁻ + SnBr → Sn + Br⁻", "note": "One determinant may give only part of the spin–orbit lowering of the free Sn, so thresholds that produce it may be too high.", "ωB97M-V": 0.05, "PBE0-D3(BJ)": 0.14, "r²SCAN-D4": 0.15, "B2GP-PLYP-D3(BJ)": 0.15, "CCSD(T)": 0.02}, {"member": "e⁻ + PbBr → Pb + Br⁻", "note": "One determinant may give only part of the spin–orbit lowering of the free Pb, so thresholds that produce it may be too high.", "ωB97M-V": -0.47, "PBE0-D3(BJ)": -0.38, "r²SCAN-D4": -0.39, "B2GP-PLYP-D3(BJ)": -0.35, "CCSD(T)": -0.5}, {"member": "e⁻ + NBr → N + Br⁻", "ωB97M-V": -1.12, "PBE0-D3(BJ)": -0.9, "r²SCAN-D4": -0.91, "B2GP-PLYP-D3(BJ)": -1.2, "CCSD(T)": -1.24}, {"member": "e⁻ + PBr → P + Br⁻", "ωB97M-V": -0.48, "PBE0-D3(BJ)": -0.36, "r²SCAN-D4": -0.38, "B2GP-PLYP-D3(BJ)": -0.53, "CCSD(T)": -0.66}, {"member": "e⁻ + AsBr → As + Br⁻", "ωB97M-V": -0.66, "PBE0-D3(BJ)": -0.52, "r²SCAN-D4": -0.51, "B2GP-PLYP-D3(BJ)": -0.64, "CCSD(T)": -0.81}, {"member": "e⁻ + SbBr → Sb + Br⁻", "ωB97M-V": -0.65, "PBE0-D3(BJ)": -0.55, "r²SCAN-D4": -0.57, "B2GP-PLYP-D3(BJ)": -0.62, "CCSD(T)": -0.79}, {"member": "e⁻ + BiBr → Bi + Br⁻", "ωB97M-V": -0.63, "PBE0-D3(BJ)": -0.54, "r²SCAN-D4": -0.58, "B2GP-PLYP-D3(BJ)": -0.58, "CCSD(T)": -0.79}, {"member": "e⁻ + SBr → S + Br⁻", "ωB97M-V": -0.73, "PBE0-D3(BJ)": -0.62, "r²SCAN-D4": -0.64, "B2GP-PLYP-D3(BJ)": -0.84, "CCSD(T)": -0.87}, {"member": "e⁻ + SeBr → Se + Br⁻", "ωB97M-V": -1.0, "PBE0-D3(BJ)": -0.82, "r²SCAN-D4": -0.83, "B2GP-PLYP-D3(BJ)": -0.99, "CCSD(T)": -1.05}, {"member": "e⁻ + TeBr → Te + Br⁻", "ωB97M-V": -1.09, "PBE0-D3(BJ)": -0.93, "r²SCAN-D4": -0.99, "B2GP-PLYP-D3(BJ)": -1.06, "CCSD(T)": -1.14}, {"member": "e⁻ + IBr → I + Br⁻", "ωB97M-V": -1.63, "PBE0-D3(BJ)": -1.47, "r²SCAN-D4": -1.54, "B2GP-PLYP-D3(BJ)": -1.59, "CCSD(T)": -1.59}], "agreement": {"margin": 0.05, "all methods": {"on_each_member's_sign": {"agree": 40, "disagree": 6, "too_close_to_tell": 7}, "on_each_pair's_order": {"agree": 1143, "disagree": 142, "too_close_to_tell": 93}}, "PBE0-D3(BJ) against ωB97M-V": {"on_each_member's_sign": {"agree": 45, "disagree": 1, "too_close_to_tell": 7}, "on_each_pair's_order": {"agree": 1227, "disagree": 56, "too_close_to_tell": 95}, "mean_difference": 0.118, "mean_absolute_difference_as_percent_of_the_mean_size": 27.5, "mean_absolute_difference_in_changes_between_members_as_percent_of_their_mean_size": 24.3}, "r²SCAN-D4 against ωB97M-V": {"on_each_member's_sign": {"agree": 42, "disagree": 3, "too_close_to_tell": 8}, "on_each_pair's_order": {"agree": 1178, "disagree": 108, "too_close_to_tell": 92}, "mean_difference": 0.165, "mean_absolute_difference_as_percent_of_the_mean_size": 36.6, "mean_absolute_difference_in_changes_between_members_as_percent_of_their_mean_size": 33.9}, "B2GP-PLYP-D3(BJ) against ωB97M-V": {"on_each_member's_sign": {"agree": 44, "disagree": 1, "too_close_to_tell": 8}, "on_each_pair's_order": {"agree": 1258, "disagree": 40, "too_close_to_tell": 80}, "mean_difference": 0.044, "mean_absolute_difference_as_percent_of_the_mean_size": 19.5, "mean_absolute_difference_in_changes_between_members_as_percent_of_their_mean_size": 18.5}, "CCSD(T) against ωB97M-V": {"on_each_member's_sign": {"agree": 47, "disagree": 1, "too_close_to_tell": 5}, "on_each_pair's_order": {"agree": 1285, "disagree": 22, "too_close_to_tell": 71}, "mean_difference": -0.0326, "mean_absolute_difference_as_percent_of_the_mean_size": 13.3, "mean_absolute_difference_in_changes_between_members_as_percent_of_their_mean_size": 12.3}}}, {"quantity": "the threshold at 0 K of dissociative ionisation, in eV", "methods_and_checks": ["A threshold is the least energy that an electron has to bring for the parts at rest, with no barrier or resonance calculated, and a negative one means that the step gives out energy. Single points in PySCF, in a triple-zeta basis with diffuse functions (quadruple zeta for CCSD(T)), on ωB97X-D3(BJ) structures, with a shared spin–orbit shift and, unless the value is vertical, zero-point energy. A member may never have been made. Each ion has the lowest form that any start reached. Other isomers weren't searched for, and may lie lower. The check that follows covers only the members that are marked as within it. On 16 measured thresholds of dissociative ionisation (of halomethanes, three hydrides and three carbonyls), ωB97M-V is off by a mean of 0.25 eV (2.1%), which passes the limit of 3% that was set beforehand, as do its trends."], "members": [{"member": "e⁻ + LiBr → Li⁺ + Br + 2 e⁻", "ωB97M-V": 9.53, "PBE0-D3(BJ)": 9.63, "r²SCAN-D4": 9.57, "B2GP-PLYP-D3(BJ)": 9.59, "CCSD(T)": 9.58}, {"member": "e⁻ + BeBr → Be⁺ + Br + 2 e⁻", "ωB97M-V": 12.05, "PBE0-D3(BJ)": 12.4, "r²SCAN-D4": 12.41, "B2GP-PLYP-D3(BJ)": 12.21, "CCSD(T)": 12.36}, {"member": "e⁻ + MgBr → Mg⁺ + Br + 2 e⁻", "ωB97M-V": 10.09, "PBE0-D3(BJ)": 10.3, "r²SCAN-D4": 10.34, "B2GP-PLYP-D3(BJ)": 10.21, "CCSD(T)": 10.21}, {"member": "e⁻ + CaBr → Ca⁺ + Br + 2 e⁻", "ωB97M-V": 9.51, "PBE0-D3(BJ)": 9.71, "r²SCAN-D4": 9.81, "B2GP-PLYP-D3(BJ)": 9.57, "CCSD(T)": 9.58}, {"member": "e⁻ + SrBr → Sr⁺ + Br + 2 e⁻", "ωB97M-V": 9.23, "PBE0-D3(BJ)": 9.39, "r²SCAN-D4": 9.46, "B2GP-PLYP-D3(BJ)": 9.38, "CCSD(T)": 9.23}, {"member": "e⁻ + BaBr → Ba⁺ + Br + 2 e⁻", "ωB97M-V": 9.11, "PBE0-D3(BJ)": 9.31, "r²SCAN-D4": 9.38, "B2GP-PLYP-D3(BJ)": 9.3, "CCSD(T)": 9.11}, {"member": "e⁻ + ScBr → Sc⁺ + Br + 2 e⁻", "note": "The methods disagree on the spin of ScBr: the singlet is lower in ωB97M-V, by up to 0.06 eV. The relaxed ScBr is taken as the triplet in every method. The spin–orbit shift, which is only rough for a transition metal's ions, is 0.15 eV for this value. Its own record has more doubts.", "ωB97M-V": 10.16, "PBE0-D3(BJ)": 10.42, "r²SCAN-D4": 10.51, "B2GP-PLYP-D3(BJ)": 10.28, "CCSD(T)": 10.25}, {"member": "e⁻ + YBr → Y⁺ + Br + 2 e⁻", "note": "The methods disagree on the spin of Y⁺: the triplet is lower in PBE0-D3(BJ) and r²SCAN-D4, by up to 0.10 eV. The relaxed Y⁺ is taken as the singlet in every method. The spin–orbit shift, which is only rough for a transition metal's ions, is 0.16 eV for this value. Its own record has more doubts.", "ωB97M-V": 10.61, "PBE0-D3(BJ)": 10.7, "r²SCAN-D4": 10.48, "B2GP-PLYP-D3(BJ)": 10.78, "CCSD(T)": 10.7}, {"member": "e⁻ + LaBr → La⁺ + Br + 2 e⁻", "note": "The methods disagree on the spin of LaBr: the triplet is lower in r²SCAN-D4, by up to 0.03 eV. The relaxed LaBr is taken as the singlet in every method. The spin–orbit shift, which is only rough for a transition metal's ions, is 0.17 eV for this value. Its own record has more doubts.", "ωB97M-V": 9.87, "PBE0-D3(BJ)": 9.96, "r²SCAN-D4": 10.03, "B2GP-PLYP-D3(BJ)": 10.19, "CCSD(T)": 10.01}, {"member": "e⁻ + LuBr → Lu⁺ + Br + 2 e⁻", "note": "The spin–orbit shift, which is only rough for a transition metal's ions, is 0.12 eV for this value.", "ωB97M-V": 10.12, "PBE0-D3(BJ)": 10.38, "r²SCAN-D4": 10.67, "B2GP-PLYP-D3(BJ)": 10.21, "CCSD(T)": 10.14}, {"member": "e⁻ + TiBr → Ti⁺ + Br + 2 e⁻", "note": "ωB97M-V is 0.44 eV from CCSD(T) for this value, so the main value is unsure. The spin–orbit shift, which is only rough for a transition metal's ions, is 0.15 eV for this value.", "ωB97M-V": 10.21, "PBE0-D3(BJ)": 10.49, "r²SCAN-D4": 10.65, "B2GP-PLYP-D3(BJ)": 10.47, "CCSD(T)": 10.65}, {"member": "e⁻ + ZrBr → Zr⁺ + Br + 2 e⁻", "note": "The spin–orbit shift, which is only rough for a transition metal's ions, is 0.15 eV for this value. The doublet of ZrBr lies too close to its quartet to be sure of its spin. Its own record has more doubts.", "ωB97M-V": 10.46, "PBE0-D3(BJ)": 10.7, "r²SCAN-D4": 10.82, "B2GP-PLYP-D3(BJ)": 10.54, "CCSD(T)": 10.45}, {"member": "e⁻ + HfBr → Hf⁺ + Br + 2 e⁻", "note": "The spin–orbit shift, which is only rough for a transition metal's ions, is 0.28 eV for this value. In the reference determinant of B2GP-PLYP-D3(BJ), HfBr is a mixture of spins (⟨S²⟩ is 0.94, against 0.75 for a pure doublet), which makes B2GP-PLYP-D3(BJ) less sure. Its own record has more doubts.", "ωB97M-V": 10.72, "PBE0-D3(BJ)": 10.91, "r²SCAN-D4": 10.97, "B2GP-PLYP-D3(BJ)": 10.9, "CCSD(T)": 10.81}, {"member": "e⁻ + VBr → V⁺ + Br + 2 e⁻", "note": "The spin–orbit shift, which is only rough for a transition metal's ions, is 0.15 eV for this value.", "ωB97M-V": 10.22, "PBE0-D3(BJ)": 10.46, "r²SCAN-D4": 10.72, "B2GP-PLYP-D3(BJ)": 10.27, "CCSD(T)": 10.41}, {"member": "e⁻ + NbBr → Nb⁺ + Br + 2 e⁻", "note": "The spin–orbit shift, which is only rough for a transition metal's ions, is 0.14 eV for this value. One determinant may give only part of the spin–orbit lowering of the free Nb⁺, so thresholds that produce it may be too high.", "ωB97M-V": 10.42, "PBE0-D3(BJ)": 10.73, "r²SCAN-D4": 10.99, "B2GP-PLYP-D3(BJ)": 10.67, "CCSD(T)": 10.65}, {"member": "e⁻ + TaBr → Ta⁺ + Br + 2 e⁻", "note": "The methods disagree on the spin of TaBr: the quintet is lower in PBE0-D3(BJ) and r²SCAN-D4, by up to 0.28 eV. The relaxed TaBr is taken as the triplet in every method. The methods disagree on the spin of TaBr: the singlet is lower in r²SCAN-D4, by up to 0.02 eV. The relaxed TaBr is taken as the triplet in every method. Its own record has more doubts.", "ωB97M-V": 11.2, "PBE0-D3(BJ)": 11.03, "r²SCAN-D4": 11.01, "B2GP-PLYP-D3(BJ)": 11.2, "CCSD(T)": 11.2}, {"member": "e⁻ + CrBr → Cr⁺ + Br + 2 e⁻", "note": "The spin–orbit shift, which is only rough for a transition metal's ions, is 0.15 eV for this value.", "ωB97M-V": 10.04, "PBE0-D3(BJ)": 10.28, "r²SCAN-D4": 10.64, "B2GP-PLYP-D3(BJ)": 10.09, "CCSD(T)": 10.09}, {"member": "e⁻ + MoBr → Mo⁺ + Br + 2 e⁻", "note": "The spin–orbit shift, which is only rough for a transition metal's ions, is 0.15 eV for this value.", "ωB97M-V": 10.12, "PBE0-D3(BJ)": 10.4, "r²SCAN-D4": 10.69, "B2GP-PLYP-D3(BJ)": 10.29, "CCSD(T)": 10.24}, {"member": "e⁻ + WBr → W⁺ + Br + 2 e⁻", "note": "The spin–orbit shift, which is only rough for a transition metal's ions, is 0.37 eV for this value.", "ωB97M-V": 11.16, "PBE0-D3(BJ)": 11.4, "r²SCAN-D4": 11.56, "B2GP-PLYP-D3(BJ)": 11.28, "CCSD(T)": 11.17}, {"member": "e⁻ + MnBr → Mn⁺ + Br + 2 e⁻", "note": "The spin–orbit shift, which is only rough for a transition metal's ions, is 0.15 eV for this value.", "ωB97M-V": 10.23, "PBE0-D3(BJ)": 10.31, "r²SCAN-D4": 10.49, "B2GP-PLYP-D3(BJ)": 10.21, "CCSD(T)": 10.27}, {"member": "e⁻ + ReBr → Re⁺ + Br + 2 e⁻", "note": "The methods disagree on the spin of ReBr: the quintet is lower in ωB97M-V, by up to 0.07 eV. The relaxed ReBr is taken as the septet in every method.", "ωB97M-V": 10.28, "PBE0-D3(BJ)": 10.39, "r²SCAN-D4": 10.52, "B2GP-PLYP-D3(BJ)": 10.35, "CCSD(T)": 10.22}, {"member": "e⁻ + FeBr → Fe⁺ + Br + 2 e⁻", "note": "The methods disagree on the spin of FeBr: the quartet is lower in ωB97M-V, by up to 0.17 eV. The relaxed FeBr is taken as the sextet in every method. The methods disagree on the spin of Fe⁺: the quartet is lower in ωB97M-V, by up to 0.13 eV. The relaxed Fe⁺ is taken as the sextet in every method. Its own record has more doubts.", "ωB97M-V": 10.72, "PBE0-D3(BJ)": 10.76, "r²SCAN-D4": 11.05, "B2GP-PLYP-D3(BJ)": 10.6, "CCSD(T)": 10.7}, {"member": "e⁻ + RuBr → Ru⁺ + Br + 2 e⁻", "note": "The spin–orbit shift, which is only rough for a transition metal's ions, is 0.13 eV for this value. One determinant may give only part of the spin–orbit lowering of the free Ru⁺, so thresholds that produce it may be too high.", "ωB97M-V": 10.27, "PBE0-D3(BJ)": 10.56, "r²SCAN-D4": 10.82, "B2GP-PLYP-D3(BJ)": 10.39, "CCSD(T)": 10.39}, {"member": "e⁻ + OsBr → Os⁺ + Br + 2 e⁻", "note": "The spin–orbit shift, which is only rough for a transition metal's ions, is 0.18 eV for this value.", "ωB97M-V": 11.43, "PBE0-D3(BJ)": 11.37, "r²SCAN-D4": 11.64, "B2GP-PLYP-D3(BJ)": 11.42, "CCSD(T)": 11.17}, {"member": "e⁻ + CoBr → Co⁺ + Br + 2 e⁻", "note": "The double hybrid lies 0.73 eV outside the other functionals' range for this value. Either side may be wrong, as where one determinant describes a species badly. The spin–orbit shift, which is only rough for a transition metal's ions, is 0.11 eV for this value. Its own record has more doubts.", "ωB97M-V": 10.82, "PBE0-D3(BJ)": 11.01, "r²SCAN-D4": 11.44, "B2GP-PLYP-D3(BJ)": 10.1, "CCSD(T)": 10.9}, {"member": "e⁻ + RhBr → Rh⁺ + Br + 2 e⁻", "note": "The spin–orbit shift, which is only rough for a transition metal's ions, is 0.15 eV for this value. One determinant may give only part of the spin–orbit lowering of the free Rh⁺, so thresholds that produce it may be too high.", "ωB97M-V": 10.31, "PBE0-D3(BJ)": 10.62, "r²SCAN-D4": 10.86, "B2GP-PLYP-D3(BJ)": 10.46, "CCSD(T)": 10.46}, {"member": "e⁻ + IrBr → Ir⁺ + Br + 2 e⁻", "note": "The methods disagree on the spin of Ir⁺: the triplet is lower in ωB97M-V, by up to 0.13 eV. The relaxed Ir⁺ is taken as the quintet in every method. The spin–orbit shift, which is only rough for a transition metal's ions, is 0.10 eV for this value.", "ωB97M-V": 11.91, "PBE0-D3(BJ)": 11.89, "r²SCAN-D4": 12.08, "B2GP-PLYP-D3(BJ)": 11.83, "CCSD(T)": 11.66}, {"member": "e⁻ + NiBr → Ni⁺ + Br + 2 e⁻", "note": "The spin–orbit shift, which is only rough for a transition metal's ions, is 0.14 eV for this value.", "ωB97M-V": 10.95, "PBE0-D3(BJ)": 11.14, "r²SCAN-D4": 11.61, "B2GP-PLYP-D3(BJ)": 11.03, "CCSD(T)": 10.97}, {"member": "e⁻ + PdBr → Pd⁺ + Br + 2 e⁻", "note": "The spin–orbit shift, which is only rough for a transition metal's ions, is 0.25 eV for this value.", "ωB97M-V": 10.55, "PBE0-D3(BJ)": 10.83, "r²SCAN-D4": 11.13, "B2GP-PLYP-D3(BJ)": 10.65, "CCSD(T)": 10.64}, {"member": "e⁻ + PtBr → Pt⁺ + Br + 2 e⁻", "note": "The spin–orbit shift, which is only rough for a transition metal's ions, is 0.19 eV for this value.", "ωB97M-V": 11.56, "PBE0-D3(BJ)": 11.92, "r²SCAN-D4": 12.17, "B2GP-PLYP-D3(BJ)": 11.78, "CCSD(T)": 11.7}, {"member": "e⁻ + CuBr → Cu⁺ + Br + 2 e⁻", "note": "The spin–orbit shift, which is only rough for a transition metal's ions, is 0.15 eV for this value.", "ωB97M-V": 10.96, "PBE0-D3(BJ)": 11.19, "r²SCAN-D4": 11.61, "B2GP-PLYP-D3(BJ)": 11.04, "CCSD(T)": 11.02}, {"member": "e⁻ + AgBr → Ag⁺ + Br + 2 e⁻", "note": "The spin–orbit shift, which is only rough for a transition metal's ions, is 0.14 eV for this value.", "ωB97M-V": 10.13, "PBE0-D3(BJ)": 10.39, "r²SCAN-D4": 10.63, "B2GP-PLYP-D3(BJ)": 10.29, "CCSD(T)": 10.31}, {"member": "e⁻ + AuBr → Au⁺ + Br + 2 e⁻", "ωB97M-V": 11.45, "PBE0-D3(BJ)": 11.88, "r²SCAN-D4": 12.34, "B2GP-PLYP-D3(BJ)": 11.79, "CCSD(T)": 11.73}, {"member": "e⁻ + ZnBr → Zn⁺ + Br + 2 e⁻", "ωB97M-V": 10.98, "PBE0-D3(BJ)": 11.05, "r²SCAN-D4": 11.31, "B2GP-PLYP-D3(BJ)": 10.91, "CCSD(T)": 10.99}, {"member": "e⁻ + CdBr → Cd⁺ + Br + 2 e⁻", "ωB97M-V": 10.29, "PBE0-D3(BJ)": 10.37, "r²SCAN-D4": 10.57, "B2GP-PLYP-D3(BJ)": 10.29, "CCSD(T)": 10.33}, {"member": "e⁻ + BBr → B⁺ + Br + 2 e⁻", "ωB97M-V": 12.62, "PBE0-D3(BJ)": 13.05, "r²SCAN-D4": 13.2, "B2GP-PLYP-D3(BJ)": 12.73, "CCSD(T)": 12.55}, {"member": "e⁻ + AlBr → Al⁺ + Br + 2 e⁻", "ωB97M-V": 10.19, "PBE0-D3(BJ)": 10.53, "r²SCAN-D4": 10.65, "B2GP-PLYP-D3(BJ)": 10.36, "CCSD(T)": 10.43}, {"member": "e⁻ + GaBr → Ga⁺ + Br + 2 e⁻", "ωB97M-V": 9.99, "PBE0-D3(BJ)": 10.21, "r²SCAN-D4": 10.41, "B2GP-PLYP-D3(BJ)": 10.13, "CCSD(T)": 10.09}, {"member": "e⁻ + InBr → In⁺ + Br + 2 e⁻", "ωB97M-V": 9.54, "PBE0-D3(BJ)": 9.68, "r²SCAN-D4": 9.85, "B2GP-PLYP-D3(BJ)": 9.64, "CCSD(T)": 9.57}, {"member": "e⁻ + CBr → C⁺ + Br + 2 e⁻", "ωB97M-V": 14.62, "PBE0-D3(BJ)": 15.08, "r²SCAN-D4": 15.26, "B2GP-PLYP-D3(BJ)": 14.6, "CCSD(T)": 14.52}, {"member": "e⁻ + SiBr → Si⁺ + Br + 2 e⁻", "ωB97M-V": 11.62, "PBE0-D3(BJ)": 12.0, "r²SCAN-D4": 12.14, "B2GP-PLYP-D3(BJ)": 11.7, "CCSD(T)": 11.78}, {"member": "e⁻ + GeBr → Ge⁺ + Br + 2 e⁻", "ωB97M-V": 11.08, "PBE0-D3(BJ)": 11.4, "r²SCAN-D4": 11.61, "B2GP-PLYP-D3(BJ)": 11.23, "CCSD(T)": 11.21}, {"member": "e⁻ + SnBr → Sn⁺ + Br + 2 e⁻", "ωB97M-V": 10.32, "PBE0-D3(BJ)": 10.56, "r²SCAN-D4": 10.73, "B2GP-PLYP-D3(BJ)": 10.44, "CCSD(T)": 10.41}, {"member": "e⁻ + PbBr → Pb⁺ + Br + 2 e⁻", "ωB97M-V": 9.68, "PBE0-D3(BJ)": 9.91, "r²SCAN-D4": 10.04, "B2GP-PLYP-D3(BJ)": 9.82, "CCSD(T)": 9.75}, {"member": "e⁻ + NBr → N⁺ + Br + 2 e⁻", "ωB97M-V": 16.64, "PBE0-D3(BJ)": 17.06, "r²SCAN-D4": 17.22, "B2GP-PLYP-D3(BJ)": 16.54, "CCSD(T)": 16.52}, {"member": "e⁻ + PBr → P⁺ + Br + 2 e⁻", "ωB97M-V": 13.0, "PBE0-D3(BJ)": 13.42, "r²SCAN-D4": 13.56, "B2GP-PLYP-D3(BJ)": 13.04, "CCSD(T)": 13.09}, {"member": "e⁻ + AsBr → As⁺ + Br + 2 e⁻", "note": "One determinant may give only part of the spin–orbit lowering of the free As⁺, so thresholds that produce it may be too high.", "ωB97M-V": 12.18, "PBE0-D3(BJ)": 12.56, "r²SCAN-D4": 12.78, "B2GP-PLYP-D3(BJ)": 12.27, "CCSD(T)": 12.25}, {"member": "e⁻ + SbBr → Sb⁺ + Br + 2 e⁻", "note": "One determinant may give only part of the spin–orbit lowering of the free Sb⁺, so thresholds that produce it may be too high.", "ωB97M-V": 11.16, "PBE0-D3(BJ)": 11.45, "r²SCAN-D4": 11.63, "B2GP-PLYP-D3(BJ)": 11.22, "CCSD(T)": 11.18}, {"member": "e⁻ + BiBr → Bi⁺ + Br + 2 e⁻", "note": "One determinant may give only part of the spin–orbit lowering of the free Bi⁺, so thresholds that produce it may be too high.", "ωB97M-V": 9.82, "PBE0-D3(BJ)": 10.08, "r²SCAN-D4": 10.23, "B2GP-PLYP-D3(BJ)": 9.88, "CCSD(T)": 9.78}, {"member": "e⁻ + SBr → S⁺ + Br + 2 e⁻", "ωB97M-V": 12.88, "PBE0-D3(BJ)": 13.04, "r²SCAN-D4": 13.06, "B2GP-PLYP-D3(BJ)": 12.66, "CCSD(T)": 12.64}, {"member": "e⁻ + SeBr → Se⁺ + Br + 2 e⁻", "ωB97M-V": 11.95, "PBE0-D3(BJ)": 12.17, "r²SCAN-D4": 12.28, "B2GP-PLYP-D3(BJ)": 11.87, "CCSD(T)": 11.8}, {"member": "e⁻ + TeBr → Te⁺ + Br + 2 e⁻", "ωB97M-V": 11.14, "PBE0-D3(BJ)": 11.32, "r²SCAN-D4": 11.36, "B2GP-PLYP-D3(BJ)": 11.07, "CCSD(T)": 10.98}, {"member": "e⁻ + IBr → I⁺ + Br + 2 e⁻", "ωB97M-V": 11.93, "PBE0-D3(BJ)": 12.16, "r²SCAN-D4": 12.17, "B2GP-PLYP-D3(BJ)": 11.91, "CCSD(T)": 11.93}], "agreement": {"margin": 0.05, "all methods": {"on_each_member's_sign": {"agree": 53, "disagree": 0}, "on_each_pair's_order": {"agree": 1170, "disagree": 100, "too_close_to_tell": 108}}, "PBE0-D3(BJ) against ωB97M-V": {"on_each_member's_sign": {"agree": 53, "disagree": 0}, "on_each_pair's_order": {"agree": 1280, "disagree": 19, "too_close_to_tell": 79}, "mean_difference": 0.225, "mean_absolute_difference_as_percent_of_the_mean_size": 2.2, "mean_absolute_difference_in_changes_between_members_as_percent_of_their_mean_size": 10.7}, "r²SCAN-D4 against ωB97M-V": {"on_each_member's_sign": {"agree": 53, "disagree": 0}, "on_each_pair's_order": {"agree": 1229, "disagree": 56, "too_close_to_tell": 93}, "mean_difference": 0.399, "mean_absolute_difference_as_percent_of_the_mean_size": 3.8, "mean_absolute_difference_in_changes_between_members_as_percent_of_their_mean_size": 17.0}, "B2GP-PLYP-D3(BJ) against ωB97M-V": {"on_each_member's_sign": {"agree": 53, "disagree": 0}, "on_each_pair's_order": {"agree": 1263, "disagree": 36, "too_close_to_tell": 79}, "mean_difference": 0.0689, "mean_absolute_difference_as_percent_of_the_mean_size": 1.2, "mean_absolute_difference_in_changes_between_members_as_percent_of_their_mean_size": 11.2}, "CCSD(T) against ωB97M-V": {"on_each_member's_sign": {"agree": 53, "disagree": 0}, "on_each_pair's_order": {"agree": 1271, "disagree": 15, "too_close_to_tell": 92}, "mean_difference": 0.0519, "mean_absolute_difference_as_percent_of_the_mean_size": 1.0, "mean_absolute_difference_in_changes_between_members_as_percent_of_their_mean_size": 11.0}}}, {"quantity": "the threshold at 0 K of dissociative attachment, with the electron on what remains, in eV", "methods_and_checks": ["A threshold is the least energy that an electron has to bring for the parts at rest, with no barrier or resonance calculated, and a negative one means that the step gives out energy. Single points in PySCF, in a triple-zeta basis with diffuse functions (quadruple zeta for CCSD(T)), on ωB97X-D3(BJ) structures, with a shared spin–orbit shift and, unless the value is vertical, zero-point energy. A member may never have been made. Each ion has the lowest form that any start reached. Other isomers weren't searched for, and may lie lower. Thresholds of attachment aren't checked against measurements."], "members": [{"member": "e⁻ + LiBr → Li⁻ + Br", "ωB97M-V": 3.71, "PBE0-D3(BJ)": 3.57, "r²SCAN-D4": 3.73, "B2GP-PLYP-D3(BJ)": 3.69, "CCSD(T)": 3.58}, {"member": "e⁻ + LaBr → La⁻ + Br", "note": "The methods disagree on the spin of LaBr: the triplet is lower in r²SCAN-D4, by up to 0.03 eV. The relaxed LaBr is taken as the singlet in every method. The spin–orbit shift, which is only rough for a transition metal's ions, is 0.15 eV for this value. Its own record has more doubts.", "ωB97M-V": 4.16, "PBE0-D3(BJ)": 4.05, "r²SCAN-D4": 4.08, "B2GP-PLYP-D3(BJ)": 4.31, "CCSD(T)": 3.94}, {"member": "e⁻ + TiBr → Ti⁻ + Br", "note": "The spin–orbit shift, which is only rough for a transition metal's ions, is 0.15 eV for this value.", "ωB97M-V": 3.55, "PBE0-D3(BJ)": 3.69, "r²SCAN-D4": 3.7, "B2GP-PLYP-D3(BJ)": 3.77, "CCSD(T)": 3.67}, {"member": "e⁻ + ZrBr → Zr⁻ + Br", "note": "The spin–orbit shift, which is only rough for a transition metal's ions, is 0.15 eV for this value. The doublet of ZrBr lies too close to its quartet to be sure of its spin. Its own record has more doubts.", "ωB97M-V": 3.61, "PBE0-D3(BJ)": 3.77, "r²SCAN-D4": 3.79, "B2GP-PLYP-D3(BJ)": 3.83, "CCSD(T)": 3.51}, {"member": "e⁻ + VBr → V⁻ + Br", "note": "The spin–orbit shift, which is only rough for a transition metal's ions, is 0.15 eV for this value.", "ωB97M-V": 3.14, "PBE0-D3(BJ)": 3.3, "r²SCAN-D4": 3.44, "B2GP-PLYP-D3(BJ)": 3.26, "CCSD(T)": 3.17}, {"member": "e⁻ + NbBr → Nb⁻ + Br", "note": "The spin–orbit shift, which is only rough for a transition metal's ions, is 0.13 eV for this value. One determinant may give only part of the spin–orbit lowering of the free Nb⁻, so thresholds that produce it may be too high.", "ωB97M-V": 3.13, "PBE0-D3(BJ)": 3.37, "r²SCAN-D4": 3.45, "B2GP-PLYP-D3(BJ)": 3.33, "CCSD(T)": 3.04}, {"member": "e⁻ + TaBr → Ta⁻ + Br", "note": "The methods disagree on the spin of TaBr: the quintet is lower in PBE0-D3(BJ) and r²SCAN-D4, by up to 0.28 eV. The relaxed TaBr is taken as the triplet in every method. The methods disagree on the spin of TaBr: the singlet is lower in r²SCAN-D4, by up to 0.02 eV. The relaxed TaBr is taken as the triplet in every method. Its own record has more doubts.", "ωB97M-V": 3.71, "PBE0-D3(BJ)": 3.5, "r²SCAN-D4": 3.54, "B2GP-PLYP-D3(BJ)": 3.8, "CCSD(T)": 3.59}, {"member": "e⁻ + CrBr → Cr⁻ + Br", "note": "The spin–orbit shift, which is only rough for a transition metal's ions, is 0.15 eV for this value.", "ωB97M-V": 2.71, "PBE0-D3(BJ)": 2.89, "r²SCAN-D4": 2.95, "B2GP-PLYP-D3(BJ)": 2.86, "CCSD(T)": 2.68}, {"member": "e⁻ + MoBr → Mo⁻ + Br", "note": "The spin–orbit shift, which is only rough for a transition metal's ions, is 0.15 eV for this value.", "ωB97M-V": 2.59, "PBE0-D3(BJ)": 2.85, "r²SCAN-D4": 2.89, "B2GP-PLYP-D3(BJ)": 2.75, "CCSD(T)": 2.46}, {"member": "e⁻ + WBr → W⁻ + Br", "ωB97M-V": 2.52, "PBE0-D3(BJ)": 2.82, "r²SCAN-D4": 2.95, "B2GP-PLYP-D3(BJ)": 2.74, "CCSD(T)": 2.43}, {"member": "e⁻ + FeBr → Fe⁻ + Br", "note": "The methods disagree on the spin of FeBr: the quartet is lower in ωB97M-V, by up to 0.17 eV. The relaxed FeBr is taken as the sextet in every method. ωB97M-V is 0.36 eV from CCSD(T) for this value, so the main value is unsure. Its own record has more doubts.", "ωB97M-V": 2.55, "PBE0-D3(BJ)": 2.87, "r²SCAN-D4": 2.85, "B2GP-PLYP-D3(BJ)": 2.74, "CCSD(T)": 2.9}, {"member": "e⁻ + RuBr → Ru⁻ + Br", "note": "One determinant may give only part of the spin–orbit lowering of the free Ru⁻, so thresholds that produce it may be too high.", "ωB97M-V": 2.45, "PBE0-D3(BJ)": 2.47, "r²SCAN-D4": 2.47, "B2GP-PLYP-D3(BJ)": 2.38, "CCSD(T)": 2.15}, {"member": "e⁻ + OsBr → Os⁻ + Br", "note": "The spin–orbit shift, which is only rough for a transition metal's ions, is 0.11 eV for this value.", "ωB97M-V": 2.14, "PBE0-D3(BJ)": 2.16, "r²SCAN-D4": 2.24, "B2GP-PLYP-D3(BJ)": 2.13, "CCSD(T)": 1.92}, {"member": "e⁻ + CoBr → Co⁻ + Br", "note": "The double hybrid lies 0.71 eV outside the other functionals' range for this value. Either side may be wrong, as where one determinant describes a species badly. In the reference determinant of B2GP-PLYP-D3(BJ), CoBr is a mixture of spins (⟨S²⟩ is 2.90, against 2.00 for a pure triplet), which makes B2GP-PLYP-D3(BJ) less sure. Its own record has more doubts.", "ωB97M-V": 2.57, "PBE0-D3(BJ)": 2.52, "r²SCAN-D4": 2.55, "B2GP-PLYP-D3(BJ)": 1.81, "CCSD(T)": 2.44}, {"member": "e⁻ + RhBr → Rh⁻ + Br", "note": "The spin–orbit shift, which is only rough for a transition metal's ions, is 0.16 eV for this value. One determinant may give only part of the spin–orbit lowering of the free Rh⁻, so thresholds that produce it may be too high.", "ωB97M-V": 2.2, "PBE0-D3(BJ)": 2.18, "r²SCAN-D4": 2.14, "B2GP-PLYP-D3(BJ)": 2.09, "CCSD(T)": 1.89}, {"member": "e⁻ + IrBr → Ir⁻ + Br", "ωB97M-V": 1.65, "PBE0-D3(BJ)": 1.62, "r²SCAN-D4": 1.65, "B2GP-PLYP-D3(BJ)": 1.52, "CCSD(T)": 1.33}, {"member": "e⁻ + NiBr → Ni⁻ + Br", "note": "The spin–orbit shift, which is only rough for a transition metal's ions, is 0.14 eV for this value.", "ωB97M-V": 2.39, "PBE0-D3(BJ)": 2.3, "r²SCAN-D4": 2.36, "B2GP-PLYP-D3(BJ)": 2.38, "CCSD(T)": 2.2}, {"member": "e⁻ + PdBr → Pd⁻ + Br", "ωB97M-V": 2.07, "PBE0-D3(BJ)": 1.97, "r²SCAN-D4": 2.02, "B2GP-PLYP-D3(BJ)": 1.88, "CCSD(T)": 1.87}, {"member": "e⁻ + PtBr → Pt⁻ + Br", "note": "ωB97M-V is 0.44 eV from CCSD(T) for this value, so the main value is unsure. The spin–orbit shift, which is only rough for a transition metal's ions, is 0.13 eV for this value.", "ωB97M-V": 1.15, "PBE0-D3(BJ)": 1.03, "r²SCAN-D4": 0.91, "B2GP-PLYP-D3(BJ)": 0.89, "CCSD(T)": 0.71}, {"member": "e⁻ + CuBr → Cu⁻ + Br", "note": "The spin–orbit shift, which is only rough for a transition metal's ions, is 0.15 eV for this value.", "ωB97M-V": 2.17, "PBE0-D3(BJ)": 2.11, "r²SCAN-D4": 2.09, "B2GP-PLYP-D3(BJ)": 2.15, "CCSD(T)": 2.04}, {"member": "e⁻ + AgBr → Ag⁻ + Br", "note": "The spin–orbit shift, which is only rough for a transition metal's ions, is 0.15 eV for this value.", "ωB97M-V": 1.78, "PBE0-D3(BJ)": 1.64, "r²SCAN-D4": 1.62, "B2GP-PLYP-D3(BJ)": 1.59, "CCSD(T)": 1.47}, {"member": "e⁻ + AuBr → Au⁻ + Br", "note": "ωB97M-V is 0.39 eV from CCSD(T) for this value, so the main value is unsure. The spin–orbit shift, which is only rough for a transition metal's ions, is 0.13 eV for this value.", "ωB97M-V": 0.68, "PBE0-D3(BJ)": 0.55, "r²SCAN-D4": 0.48, "B2GP-PLYP-D3(BJ)": 0.41, "CCSD(T)": 0.29}, {"member": "e⁻ + BBr → B⁻ + Br", "ωB97M-V": 4.05, "PBE0-D3(BJ)": 3.95, "r²SCAN-D4": 3.87, "B2GP-PLYP-D3(BJ)": 4.04, "CCSD(T)": 4.07}, {"member": "e⁻ + AlBr → Al⁻ + Br", "ωB97M-V": 4.21, "PBE0-D3(BJ)": 3.94, "r²SCAN-D4": 3.91, "B2GP-PLYP-D3(BJ)": 4.18, "CCSD(T)": 4.03}, {"member": "e⁻ + GaBr → Ga⁻ + Br", "note": "One determinant may give only part of the spin–orbit lowering of the free Ga⁻, so thresholds that produce it may be too high.", "ωB97M-V": 3.9, "PBE0-D3(BJ)": 3.84, "r²SCAN-D4": 3.83, "B2GP-PLYP-D3(BJ)": 4.01, "CCSD(T)": 3.86}, {"member": "e⁻ + InBr → In⁻ + Br", "note": "One determinant may give only part of the spin–orbit lowering of the free In⁻, so thresholds that produce it may be too high.", "ωB97M-V": 3.54, "PBE0-D3(BJ)": 3.49, "r²SCAN-D4": 3.49, "B2GP-PLYP-D3(BJ)": 3.68, "CCSD(T)": 3.52}, {"member": "e⁻ + CBr → C⁻ + Br", "ωB97M-V": 1.99, "PBE0-D3(BJ)": 2.16, "r²SCAN-D4": 2.11, "B2GP-PLYP-D3(BJ)": 2.1, "CCSD(T)": 2.08}, {"member": "e⁻ + SiBr → Si⁻ + Br", "ωB97M-V": 2.45, "PBE0-D3(BJ)": 2.36, "r²SCAN-D4": 2.32, "B2GP-PLYP-D3(BJ)": 2.45, "CCSD(T)": 2.26}, {"member": "e⁻ + GeBr → Ge⁻ + Br", "ωB97M-V": 2.27, "PBE0-D3(BJ)": 2.26, "r²SCAN-D4": 2.22, "B2GP-PLYP-D3(BJ)": 2.35, "CCSD(T)": 2.14}, {"member": "e⁻ + SnBr → Sn⁻ + Br", "ωB97M-V": 2.17, "PBE0-D3(BJ)": 2.16, "r²SCAN-D4": 2.12, "B2GP-PLYP-D3(BJ)": 2.26, "CCSD(T)": 2.04}, {"member": "e⁻ + PbBr → Pb⁻ + Br", "ωB97M-V": 2.34, "PBE0-D3(BJ)": 2.33, "r²SCAN-D4": 2.27, "B2GP-PLYP-D3(BJ)": 2.44, "CCSD(T)": 2.23}, {"member": "e⁻ + PBr → P⁻ + Br", "ωB97M-V": 1.97, "PBE0-D3(BJ)": 2.14, "r²SCAN-D4": 2.18, "B2GP-PLYP-D3(BJ)": 2.04, "CCSD(T)": 1.92}, {"member": "e⁻ + AsBr → As⁻ + Br", "ωB97M-V": 1.77, "PBE0-D3(BJ)": 1.95, "r²SCAN-D4": 1.96, "B2GP-PLYP-D3(BJ)": 1.88, "CCSD(T)": 1.74}, {"member": "e⁻ + SbBr → Sb⁻ + Br", "ωB97M-V": 1.51, "PBE0-D3(BJ)": 1.66, "r²SCAN-D4": 1.68, "B2GP-PLYP-D3(BJ)": 1.64, "CCSD(T)": 1.49}, {"member": "e⁻ + BiBr → Bi⁻ + Br", "ωB97M-V": 1.46, "PBE0-D3(BJ)": 1.61, "r²SCAN-D4": 1.63, "B2GP-PLYP-D3(BJ)": 1.61, "CCSD(T)": 1.44}, {"member": "e⁻ + SBr → S⁻ + Br", "ωB97M-V": 0.37, "PBE0-D3(BJ)": 0.57, "r²SCAN-D4": 0.56, "B2GP-PLYP-D3(BJ)": 0.39, "CCSD(T)": 0.36}, {"member": "e⁻ + SeBr → Se⁻ + Br", "ωB97M-V": 0.25, "PBE0-D3(BJ)": 0.45, "r²SCAN-D4": 0.44, "B2GP-PLYP-D3(BJ)": 0.31, "CCSD(T)": 0.25}, {"member": "e⁻ + TeBr → Te⁻ + Br", "ωB97M-V": 0.24, "PBE0-D3(BJ)": 0.41, "r²SCAN-D4": 0.41, "B2GP-PLYP-D3(BJ)": 0.34, "CCSD(T)": 0.26}, {"member": "e⁻ + IBr → I⁻ + Br", "ωB97M-V": -1.32, "PBE0-D3(BJ)": -1.17, "r²SCAN-D4": -1.22, "B2GP-PLYP-D3(BJ)": -1.27, "CCSD(T)": -1.26}], "agreement": {"margin": 0.05, "all methods": {"on_each_member's_sign": {"agree": 39, "disagree": 0}, "on_each_pair's_order": {"agree": 657, "disagree": 43, "too_close_to_tell": 41}}, "PBE0-D3(BJ) against ωB97M-V": {"on_each_member's_sign": {"agree": 39, "disagree": 0}, "on_each_pair's_order": {"agree": 691, "disagree": 6, "too_close_to_tell": 44}, "mean_difference": 0.0395, "mean_absolute_difference_as_percent_of_the_mean_size": 5.6, "mean_absolute_difference_in_changes_between_members_as_percent_of_their_mean_size": 13.0}, "r²SCAN-D4 against ωB97M-V": {"on_each_member's_sign": {"agree": 39, "disagree": 0}, "on_each_pair's_order": {"agree": 687, "disagree": 11, "too_close_to_tell": 43}, "mean_difference": 0.0482, "mean_absolute_difference_as_percent_of_the_mean_size": 6.3, "mean_absolute_difference_in_changes_between_members_as_percent_of_their_mean_size": 15.2}, "B2GP-PLYP-D3(BJ) against ωB97M-V": {"on_each_member's_sign": {"agree": 39, "disagree": 0}, "on_each_pair's_order": {"agree": 682, "disagree": 20, "too_close_to_tell": 39}, "mean_difference": 0.0246, "mean_absolute_difference_as_percent_of_the_mean_size": 5.5, "mean_absolute_difference_in_changes_between_members_as_percent_of_their_mean_size": 13.4}, "CCSD(T) against ωB97M-V": {"on_each_member's_sign": {"agree": 39, "disagree": 0}, "on_each_pair's_order": {"agree": 691, "disagree": 12, "too_close_to_tell": 38}, "mean_difference": -0.105, "mean_absolute_difference_as_percent_of_the_mean_size": 5.9, "mean_absolute_difference_in_changes_between_members_as_percent_of_their_mean_size": 12.4}}}]}